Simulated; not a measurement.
{"formula": "W2FePt", "space_group": "I4/mmm", "property": "electric field gradients and quadrupole couplings", "method": {"name": "r²SCAN", "program": "dft", "known_error": "These runs use the DFT code's usual PAW data, as the ground state did."}, "notes": ["The gradients are for atoms at rest. Vzz is the tensor's principal value of largest size.", "Spin–orbit coupling is left out, which can move the gradients at and beside W and Pt. In our tests it moved some heavy elements' by next to nothing, and Bi's in Bi₂Se₃ by over half.", "We haven't compared a gradient at W and Pt with measurement, so the known error doesn't cover it.", "The gradients are those of the magnetic state, whose order, uneven filling of the orbitals or slight distortion can give a site a gradient or an asymmetry that the structure's symmetry forbids. Where it makes a site's atoms differ, the largest is given.", "The remaining notes are on the crystal's structure and ground state.", "r²SCAN puts the magnetic metals Cr, Fe and Co too low in energy beside many of their compounds, so one that has been made can seem unstable, most of all where that element is among its competing phases.", "r²SCAN can give a metal moments that are too large, or that the real one lacks, and can choose the wrong order."], "caution": "Some of these results are doubtful; see the notes after them.", "values": {"sites": {"W": {"Vzz_1e21_V_per_m2": 2.13, "asymmetry": 0.0}, "Fe": {"Vzz_1e21_V_per_m2": -9.33, "asymmetry": 0.0}, "Pt": {"Vzz_1e21_V_per_m2": -15.5, "asymmetry": 0.0, "Vzz_axis": "along c"}}}, "structure": {"cell": {"a": 3.77, "c": 8.207}, "sites": [["W", "4d", 0, 0.5, 0.25], ["Fe", "2a", 0, 0, 0], ["Pt", "2b", 0, 0, 0.5]], "relaxed_in": "r²SCAN", "starting_structure": "a calculated one from the Alexandria database"}, "ground_state": {"method": "r²SCAN", "program": "dft", "energy_above_hull_meV_per_atom": 169, "magnetic_order": "antiferromagnetic"}, "notes_on_the_results": {"notes": ["By Löwdin's projections in the DFT code, Pt's d orbitals hold 8.82 electrons, and dxy + dx²−y² − (dxz + dyz)/2 − dz² is +0.05, with z along the axis of Vzz. These counts move charge from anions to cations, so they compare only between sites with like neighbours, and to about 0.03 electron. A positive imbalance makes Vzz more positive, but uneven p orbitals, which aren't counted, often outweigh it.", "The gradient at Pt is what is left of large parts that cancel.", "At W and Fe, a coarser mesh of k-points may change the gradient by up to a quarter, or by 0.04 × 10²¹ V/m² where it is small."]}, "run_times": {"this_property": ["r²SCAN single point with electric field gradients (8 atoms, 3,388 k-points, spin-polarised): 83 s on 16 vCPUs (Intel Xeon).", "r²SCAN single point with electric field gradients on a coarser k-mesh as a check, 3 runs (8 atoms, 1,568 k-points, spin-polarised): 66 s to 2.0 min each on 4 vCPUs (Intel Xeon), summing to 4.6 min.", "r²SCAN search for the lowest filling of the orbitals with electric field gradients on a coarser k-mesh as a check (8 atoms, 1,568 k-points, spin-polarised): 2.4 min on 4 vCPUs (Intel Xeon).", "r²SCAN single point (8 atoms, 726 k-points, spin-polarised): 58 s on 4 vCPUs (Intel Xeon).", "Together these used 54 vCPU-minutes."]}}